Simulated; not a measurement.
{"series": "Ru adatoms on metals' fcc (100) faces", "what_changes": "the substrate's metal", "about": "These values are gathered from the members' own records, and the series may have further members that aren't given here. A pair of members is compared in the methods that have both. The methods disagree on it if two put it in opposite orders, each by more than any stated margin, and it's otherwise too close to tell if one is within that margin. Signs are counted likewise. A percentage is null where the mean size is within the margin. Agreement between methods doesn't show that they're right.", "quantities": [{"quantity": "barrier for hopping, in the easiest direction, in eV", "methods_and_checks": ["Plane-wave PAW in the DFT code. Sites and paths were searched on a learned potential that was corrected to each member's first method, and were converged in every semilocal one, while any hybrid's values are single points. A barrier for hopping is the highest saddle on the lowest route that was found from the adatom's lowest site to a copy of it, less that site's energy. On flat faces, mostly of metals, r²SCAN+rVV10's barriers have a median error of 26% against 87 measurements, which misses our mark of 20%."], "members": [{"member": "fcc Co(100)", "RPBE": 0.777, "r²SCAN+rVV10": 0.76}, {"member": "Ni(100)", "RPBE": 0.848, "r²SCAN+rVV10": 0.857}, {"member": "Cu(100)", "r²SCAN+rVV10": 0.73, "PBEsol": 0.93, "RPBE": 0.771}, {"member": "Rh(100)", "note": "Its own record lists a doubt.", "r²SCAN+rVV10": 1.009, "PBEsol": 1.097, "RPBE": 0.932}, {"member": "Pd(100)", "note": "Its own record lists a doubt.", "PBEsol": 1.212, "r²SCAN+rVV10": 1.143, "RPBE": 1.024}, {"member": "Ag(100)", "r²SCAN+rVV10": 0.761, "PBEsol": 1.004, "RPBE": 0.751}, {"member": "Ir(100)", "r²SCAN+rVV10": 1.161, "PBEsol": 1.165, "RPBE": 1.039}, {"member": "Pt(100)"}, {"member": "Au(100)", "note": "Its own record lists a doubt, and the adatom is only metastable on the surface. A rearranged structure has an adsorption energy of -4.48 eV in r²SCAN+rVV10.", "r²SCAN+rVV10": 1.147, "PBEsol": 1.395, "RPBE": 1.145}]}, {"quantity": "adsorption energy, in eV", "methods_and_checks": ["Plane-wave PAW in the DFT code. Sites and paths were searched on a learned potential that was corrected to each member's first method, and were converged in every semilocal one, while any hybrid's values are single points. An adsorption energy is from the clean slab and the free atom, and is negative where the atom binds. Against 26 measured adsorption energies of metal atoms, nearly all on metals, r²SCAN+rVV10's median error is 26% (0.53 eV; always guessing the measured median gives 15%), and it binds too strongly in 21. That misses our mark of 10%."], "members": [{"member": "fcc Co(100)", "RPBE": -4.66, "r²SCAN+rVV10": -4.99}, {"member": "Ni(100)", "RPBE": -4.523, "r²SCAN+rVV10": -5.344}, {"member": "Cu(100)", "r²SCAN+rVV10": -3.853, "PBEsol": -4.521, "RPBE": -3.184}, {"member": "Rh(100)", "note": "Its own record lists a doubt.", "r²SCAN+rVV10": -5.469, "PBEsol": -6.207, "RPBE": -4.716}, {"member": "Pd(100)", "note": "Its own record lists a doubt.", "PBEsol": -5.563, "r²SCAN+rVV10": -4.987, "RPBE": -4.157}, {"member": "Ag(100)", "r²SCAN+rVV10": -3.028, "PBEsol": -3.608, "RPBE": -2.366}, {"member": "Ir(100)", "r²SCAN+rVV10": -6.127, "PBEsol": -6.823, "RPBE": -5.332}, {"member": "Pt(100)", "r²SCAN+rVV10": -5.858, "PBEsol": -6.36, "RPBE": -4.926}, {"member": "Au(100)", "note": "Its own record lists a doubt, and the adatom is only metastable on the surface. A rearranged structure has an adsorption energy of -4.48 eV in r²SCAN+rVV10.", "r²SCAN+rVV10": -4.018, "PBEsol": -4.602, "RPBE": -3.262}], "agreement": {"margin": 0.02, "all methods": {"on_each_member's_sign": {"agree": 9, "disagree": 0}, "on_each_pair's_order": {"agree": 34, "disagree": 1, "too_close_to_tell": 1}}, "r²SCAN+rVV10 against RPBE": {"on_each_member's_sign": {"agree": 9, "disagree": 0}, "on_each_pair's_order": {"agree": 34, "disagree": 1, "too_close_to_tell": 1}, "mean_difference": -0.728, "mean_absolute_difference_as_percent_of_the_mean_size": 17.6, "mean_absolute_difference_in_changes_between_members_as_percent_of_their_mean_size": 15.9}, "PBEsol against RPBE": {"on_each_member's_sign": {"agree": 7, "disagree": 0}, "on_each_pair's_order": {"agree": 21, "disagree": 0}, "mean_difference": -1.39, "mean_absolute_difference_as_percent_of_the_mean_size": 34.9, "mean_absolute_difference_in_changes_between_members_as_percent_of_their_mean_size": 8.3}}}, {"quantity": "barrier for exchange with a surface atom, in eV", "methods_and_checks": ["Plane-wave PAW in the DFT code. Sites and paths were searched on a learned potential that was corrected to each member's first method, and were converged in every semilocal one, while any hybrid's values are single points. In an exchange the adatom takes a surface atom's place, and that atom becomes the adatom. On flat faces, mostly of metals, r²SCAN+rVV10's barriers have a median error of 26% against 87 measurements, which misses our mark of 20%."], "members": [{"member": "Ni(100)", "RPBE": 0.998, "r²SCAN+rVV10": 1.15}, {"member": "Cu(100)", "r²SCAN+rVV10": 0.776, "PBEsol": 0.704, "RPBE": 0.603}, {"member": "Rh(100)", "note": "Its own record lists a doubt.", "r²SCAN+rVV10": 1.083, "PBEsol": 1.091, "RPBE": 0.92}, {"member": "Pd(100)", "note": "Its own record lists a doubt.", "PBEsol": 0.489, "r²SCAN+rVV10": 0.735, "RPBE": 0.491}, {"member": "Ag(100)", "r²SCAN+rVV10": 0.508, "PBEsol": 0.506, "RPBE": 0.33}, {"member": "Ir(100)", "r²SCAN+rVV10": 0.965, "PBEsol": 0.933, "RPBE": 0.756}, {"member": "Pt(100)", "r²SCAN+rVV10": 0.398, "PBEsol": 0.302, "RPBE": 0.25}, {"member": "Au(100)", "note": "Its own record lists a doubt, and the adatom is only metastable on the surface. A rearranged structure has an adsorption energy of -4.48 eV in r²SCAN+rVV10.", "r²SCAN+rVV10": 0.271, "PBEsol": 0.274, "RPBE": 0.162}], "agreement": {"margin": 0.02, "r²SCAN+rVV10 against RPBE": {"on_each_member's_sign": {"agree": 8, "disagree": 0}, "on_each_pair's_order": {"agree": 28, "disagree": 0}, "mean_difference": 0.172, "mean_absolute_difference_as_percent_of_the_mean_size": 30.5, "mean_absolute_difference_in_changes_between_members_as_percent_of_their_mean_size": 12.6}, "PBEsol against RPBE": {"on_each_member's_sign": {"agree": 7, "disagree": 0}, "on_each_pair's_order": {"agree": 20, "disagree": 0, "too_close_to_tell": 1}, "mean_difference": 0.112, "mean_absolute_difference_as_percent_of_the_mean_size": 22.5, "mean_absolute_difference_in_changes_between_members_as_percent_of_their_mean_size": 24.0}}}]}